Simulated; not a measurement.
{"formula": "SiH2Br2", "space_group": "Fdd2", "property": "relaxed structure and formation energy", "method": {"name": "r²SCAN+rVV10", "program": "dft", "known_error": "On molecular and organic crystals with hydrogen in our tests, none with a Hubbard U, it put 14 formation energies 0.1 eV per atom below their measured enthalpies, and made volumes 5% too small, on average. Its competing phases and elements may have used any of our builds. Put on one zero, their energies agreed within 0.13 meV per atom in nine of ten, but about one magnetic run in fifty ended in another state."}, "notes": ["The hull is built from a list of measured and predicted phases of these elements, in the same method. Most of those were relaxed by a learned potential and then loosely by DFT, which in a few left the potential's cell as it was.", "The formation energy leaves out zero-point energy, which matters with so much hydrogen.", "The cohesive energy is relative to free atoms, and not to free molecules.", "In a crystal of molecules, the gap in r²SCAN+rVV10 was typically 35 to 45% narrower than by G₀W₀ in our tests."], "caution": "Some of these results are doubtful; see the notes after them.", "values": {"formation_energy_eV_per_atom": -0.458, "energy_above_hull_meV_per_atom": 13, "cohesive_energy_eV_per_atom": 2.95, "band_gap_eV": 5.07, "gap_is_direct": false, "least_direct_gap_eV": 5.11, "density_g_per_cm3": 2.76, "volume_Å3_per_atom": 22.88, "magnetic_order": "none", "dimensions_of_bonding": 0, "is_polar": true, "nearest_neighbours_Å": {"Si–H": 1.47, "Si–Br": 2.22}, "neighbours": {"Si": "2 H at 1.47 Å (116° apart) and 2 Br at 2.22 Å (Br–Si–Br 111°) [SiH₂Br₂ tetrahedron, angles 108 to 116°]", "H": "1 Si at 1.47 Å", "Br": "1 Si at 2.22 Å"}, "lowest_mixture_of_other_formulas": [{"formula": "SiHBr3", "space_group": "P2_12_12_1", "share_of_atoms": 0.5, "formation_energy_eV_per_atom": -0.68, "structure_is_from": "our own calculations"}, {"formula": "SiH3Br", "space_group": "P2_1/c", "share_of_atoms": 0.5, "formation_energy_eV_per_atom": -0.241, "structure_is_by_analogy": true}], "energy_above_that_mixture_meV_per_atom": 3}, "structure": {"cell": {"a": 13.23, "b": 15.356, "c": 4.506}, "sites": [["Si", "8a", 0, 0, 0], ["H", "16b", 0.01, 0.0806, 0.8262], ["Br", "16b", 0.1127, 0.2373, 0.5308]], "relaxed_in": "r²SCAN+rVV10", "before_relaxation": {"source": "a calculated one, made by putting other elements into a structure from the Materials Project or the Crystallography Open Database and relaxing it with the learned potential PET-OMat", "space_group": "Fdd2", "cell": {"a": 12.55, "b": 17.702, "c": 5.796}, "sites": [["Si", "8a", 0, 0, 0], ["H", "16b", 0.0305, 0.0666, 0.8591], ["Br", "16b", 0.1114, 0.2189, 0.4699]]}}, "notes_on_the_results": {"notes": ["DFT reaches this structure both by itself and after a learned potential has taken the relaxation's first steps. No distortion of lower symmetry was looked for, except any that an order of spins or orbitals brings, so the crystal may be unstable against one.", "The crystal's relaxation moved far from the starting structure.", "The strongest bonds, judged by their lengths, form separate SiH₂Br₂ groups, and the shortest contact between those is H–Br at 3.07 Å. Between atoms other than H it is Si–Br at 3.72 Å.", "The formation energy is relative to diamond Si, H₂ molecules and solid Br₂.", "The crystal lies 13 meV per atom above another structure of this formula, one from our own calculations in space group Ama2. That structure has a formation energy of −0.471 eV per atom and 21.5 Å³ per atom, and is listed with 10 atoms in its primitive cell. It is made of separate SiH₂Br₂ molecules with the same bonds as the crystal's. On its own mesh of k-points, that structure's gap is 5.1 eV in r²SCAN+rVV10.", "No moments survive from a start with parallel spins.", "The band gap is indirect, from Γ to a point near k = (0.53, 0, 0). At their nearest, the two edges' k-points lie 0.25 Å⁻¹ apart. The least direct gap lies at a point near k = (0.53, 0, 0). Here k is in the reciprocal axes of the conventional cell."]}, "run_times": {"relaxation_and_ground_state": ["r²SCAN+rVV10 single point, 2 runs (10 atoms, spin-polarised): 15 s (45 k-points) and 16 s (32 k-points) on 4 vCPUs (Intel Xeon).", "r²SCAN+rVV10 relaxation, 4 runs (10 atoms): from 9 s (45 k-points, 2 steps) to 26 s (45 k-points, 9 steps) on 4 vCPUs (Intel Xeon), summing to 74 s.", "r²SCAN+rVV10 relaxation (10 atoms, 192 k-points, 2 steps): 9 s on 16 vCPUs (Intel Xeon).", "r²SCAN+rVV10 single point with band energies (10 atoms, 45 k-points, bands at 73 k-points): 8 s on 16 vCPUs (Intel Xeon).", "r²SCAN+rVV10 single point with band energies (10 atoms, 45 k-points, bands at 36 k-points): 13 s on 4 vCPUs (Intel Xeon).", "Together these used 12 vCPU-minutes."]}}